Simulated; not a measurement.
{"formula": "Na2Ga2GeSe6", "space_group": "Fdd2", "property": "surface energy and band edges", "of": {"face": "(1 0 0)", "terminations": ["half a plane of Se, with Na at 0.29 Å beneath it as cut", "half a plane of Se, with Se at 0.21 Å and Ge at 0.82 Å beneath it as cut"]}, "method": {"name": "r²SCAN+rVV10 on a slab", "program": "dft"}, "notes": ["The cut leaves half of one plane on each side, and a face that ends in a whole plane can have very different values.", "The cut breaks 5.6 Na–Se (2.91 to 3.72 Å), 3.4 Ga–Se (2.38 to 2.44 Å) and 1.1 Ge–Se (2.36 Å) bonds per nm², for the two new faces together.", "The slab's two sides differ, so its energy and stress are their means, and any pair of numbers is in the order of the terminations.", "The slab is bare and stoichiometric. A learned potential (PET-OMat) chose its cut.", "The remaining notes are on the crystal's structure and ground state.", "The gap in r²SCAN+rVV10 is typically 20 to 30% too narrow, by our tests."], "caution": "Some of these results are doubtful; see the notes after them.", "structure": {"cell": {"a": 13.199, "b": 23.62, "c": 7.531}, "sites": [["Na", "16b", 0.084, 0.2042, 0], ["Ga", "16b", 0.1112, 0.1164, 0.538], ["Ge", "8a", 0, 0, 0.2481], ["Se", "16b", 0.0459, 0.4223, 0.5705], ["Se", "16b", 0.0621, 0.3594, 0.0773], ["Se", "16b", 0.1078, 0.2716, 0.6759]], "relaxed_in": "r²SCAN+rVV10", "starting_structure": "a calculated one from the Materials Cloud three-dimensional crystals database, as copied in the data set Massive Atomic Diversity", "slab": {"atoms": 132, "thickness_A": 19.8, "surface_cell": {"a": 12.4, "b": 15.06, "gamma": 72.3}}}, "values": {"mean_surface_energy_J_per_m2": null, "ionisation_energy_eV": null, "electron_affinity_eV": null}, "ground_state": {"method": "r²SCAN+rVV10", "program": "dft", "energy_above_hull_meV_per_atom": 0, "magnetic_order": "none"}, "notes_on_the_results": {"notes": ["As cut, the slab has an electric field inside, from a polar cut or from charge that passes between its sides, and it wasn't relaxed. Another termination of this face needn't have one. Such a field tilts a slab's levels, and makes its energy depend on its thickness. So its figures are unreliable, and none is given as a value."], "on_the_method": {"known_error": "None applies, since it gives no value."}}, "run_times": {"this_property": ["The learned potential PET-OMat, first guess at the structure, which DFT may not use (22 atoms): 8 s on 4 vCPUs (AMD EPYC).", "The learned potential PET-OMat, screening and relaxations of candidate slabs, 6 runs: from 69 s (at most 128 atoms, 1 face) to 7.4 min (at most 128 atoms, 13 faces) on 16 vCPUs, summing to 17 min.", "r²SCAN+rVV10 single point, 37 runs: from 20 s (22 atoms, 24 k-points) to 17 min (132 atoms, 20 k-points, cell with vacuum) on 16 vCPUs, summing to 2.4 h.", "r²SCAN+rVV10 single point, 4 runs (22 atoms): from 45 s (24 k-points) to 91 s (30 k-points) on 4 vCPUs (Intel Xeon), summing to 4.4 min.", "r²SCAN+rVV10 relaxation in a fixed cell, 8 runs (6 k-points, cell with vacuum): from 81 s (44 atoms, 8 steps) to 5.4 min (88 atoms, 8 steps) on 16 vCPUs (Intel Xeon), summing to 25 min.", "r²SCAN+rVV10 single point with band energies, 3 runs (6 k-points, bands at 17 k-points, cell with vacuum): from 2.9 min (66 atoms) to 7.9 min (88 atoms) on 16 vCPUs (Intel Xeon), summing to 16 min.", "r²SCAN+rVV10 single point with band energies, 2 runs (22 atoms, bands at 1 k-point): 35 s (12 k-points) and 38 s (15 k-points) on 4 vCPUs (Intel Xeon).", "HSE06 single point with band energies (22 atoms, 15 k-points, bands at 1 k-point): 60 s on 16 vCPUs (Intel Xeon).", "HSE06 single point (44 atoms, 2 k-points, cell with vacuum): 97 s on 16 vCPUs (Intel Xeon).", "Together these used 55 vCPU-hours.", "These runs were for 10 cuts of its faces together."]}}